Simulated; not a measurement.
{"material": "amorphous Hf₄₃Al₃₅Si₂₂ oxide", "family": "amorphous high-κ oxides", "design": {"base": "Hf", "second": "Si", "second_percent": 22, "third": "Al", "third_percent": 35, "fourth": null, "fourth_percent": 0, "nitrogen": 0}, "nominal_atomic_percent": {"Al": 12.39, "Hf": 15.22, "O": 64.6, "Si": 7.79}, "method": "One cell of this glass, which learned potentials quenched from the melt and DFT then relaxed. One cell's values scatter about the glass's. Springs kept the hot anions from pairing. So fast a quench leaves more disorder than a real glass has, and the composition may really crystallise or unmix. VASP then calculated the cells in r²SCAN+rVV10 at one k-point, without spin. A cell counts as relaxed if no force is over 0.15 eV/Å. A learned potential proposes how the ions follow a strain or a field, and directions in which it slides are pinned. That can leave one cell's modulus a fifth too high. The moduli are Voigt's averages, an upper bound. Neighbours are counted within 1.32 times the cation's usual distance to its three nearest anions, and their means are over the cations. The mean bond length averages each kind of bond's median. The formation energy is from the elements' crystals and molecules, whose runs had their own cutoff and k-meshes, with no correction. The electrons' responses are plain r²SCAN's. The spectrum is of independent electrons on a finer mesh, with the empty bands raised by HSE06's shift. Tauc's line is fitted where α is 30,000 to 200,000 per cm, and no gap is given where it ends well below the cells' lowest transitions. The index is at 633 nm, from ε∞ in a finite field, with that spectrum's dispersion.", "check_against_measurements": {"summary": "Against measurements on dense films and bulk glasses of oxides and oxynitrides, this method's mean error, and its root-mean-square error in a change, were: density 1% low and 5% (45 cases); Young's modulus 18% low and 21% (29 cases); index 1% high and 3% (34 cases); dielectric constant κ 3% low and 37% (76 cases); Tauc gap 13% low and 23% (31 cases, and 1 with no value). Over amorphous materials of all sorts, they were 1% high and 2% for 50 bond lengths, and 1% high and 13% for 53 coordination numbers. No formation energy or thermal conductivity was compared.", "properties": {"density": {"bar": "met", "least_change_taken_as_resolved": "12%"}, "Young's modulus": {"bar": "missed, with an error in a change of 21% (23% among films), against a bar of 11% and 64% for predicting no change", "least_change_taken_as_resolved": "26%"}, "refractive index": {"bar": "missed, with an error in a change of 4.1% among films, against a bar of 3.5% and 19% for predicting no change", "least_change_taken_as_resolved": "7%"}, "dielectric constant κ": {"bar": "missed, with an error in a change of 37% (45% among films), against a bar of 15% and 90% for predicting no change", "least_change_taken_as_resolved": "57%"}, "Tauc gap": {"bar": "missed, with an error in a change of 23%, against a bar of 9% and 39% for predicting no change", "least_change_taken_as_resolved": "26%"}, "mean bond length": {"bar": "missed, with an error in a change of 2.7% among films, against a bar of 2% and 22% for predicting no change", "least_change_taken_as_resolved": "4%"}, "mean coordination number": {"bar": "missed, with an error in a change of 13% (15% among films), against a bar of 10% and 69% for predicting no change", "least_change_taken_as_resolved": "17%"}}}, "atoms_in_the_cell": {"Al": 12, "Hf": 15, "O": 62, "Si": 7}, "density_g_per_cm3": 6.092, "youngs_modulus_gpa": 121.782, "mean_coordination": 5.324, "mean_bond_length_angstrom": 1.948, "formation_energy_ev_per_atom": -3.375, "static_dielectric_constant": 11.334, "refractive_index": 1.844, "tauc_gap_ev": 5.596, "bulk_modulus_gpa": 104.917, "shear_modulus_gpa": 46.605, "electronic_dielectric_constant": 3.329, "hse06_gap_between_levels_at_gamma_ev": 5.306, "failures": [], "structure_from_the_learned_potential": {"cubic_cell_side_angstrom": 10.48, "positions_angstrom": {"Al": [[10.062, 1.775, 1.964], [6.223, 4.95, 1.883], [7.736, 1.434, 5.511], [0.937, 0.591, 6.629], [7.544, 7.512, 1.332], [1.43, 3.231, 6.676], [1.325, 4.336, 3.831], [8.808, 7.013, 8.935], [10.476, 9.499, 9.234], [10.068, 4.622, 8.726], [9.952, 7.321, 3.622], [3.064, 5.267, 0.404]], "Hf": [[0.47, 6.313, 1.276], [7.211, 9.955, 10.208], [0.971, 6.088, 6.432], [7.645, 4.916, 6.85], [1.635, 9.746, 2.079], [5.832, 5.419, 9.567], [8.979, 1.773, 8.419], [9.192, 8.935, 6.187], [4.275, 2.986, 8.264], [6.519, 7.18, 4.788], [5.092, 9.956, 2.068], [4.104, 6.831, 2.66], [2.618, 0.249, 9.717], [4.172, 4.897, 5.046], [8.937, 4.181, 3.994]], "O": [[4.468, 9.68, 6.388], [5.673, 8.815, 0.628], [8.138, 0.776, 3.946], [10.476, 3.06, 3.087], [1.545, 4.282, 0.519], [8.81, 8.693, 4.017], [0.16, 10.072, 5.535], [7.529, 4.231, 2.79], [1.168, 4.536, 7.887], [2.192, 1.585, 5.864], [2.373, 2.264, 9.321], [9.74, 8.364, 8.108], [5.973, 3.931, 8.037], [1.01, 1.592, 0.863], [2.379, 6.78, 10.118], [6.054, 1.16, 5.824], [7.638, 9.447, 1.892], [5.767, 9.464, 4.042], [10.27, 3.052, 9.665], [4.149, 0.871, 4.158], [1.209, 10.332, 8.212], [10.415, 7.403, 5.361], [9.538, 5.875, 7.426], [7.295, 6.239, 8.392], [0.065, 5.532, 3.228], [6.184, 3.604, 0.577], [2.295, 5.625, 4.863], [3.348, 3.679, 6.666], [2.193, 7.214, 7.497], [9.956, 5.973, 9.953], [8.211, 8.18, 10.192], [3.919, 4.301, 9.632], [3.38, 0.196, 1.054], [8.494, 0.545, 6.866], [7.108, 5.943, 0.577], [3.588, 9.014, 8.84], [6.245, 9.596, 8.51], [9.134, 6.997, 1.996], [1.189, 9.379, 0.064], [4.465, 6.967, 4.631], [6.333, 7.051, 2.717], [2.415, 5.853, 2.075], [5.906, 5.478, 5.911], [8.501, 2.145, 1.262], [8.558, 3.719, 8.207], [0.467, 4.123, 5.435], [4.601, 6.698, 8.646], [1.753, 0.732, 3.395], [10.012, 0.01, 2.333], [7.289, 8.328, 6.149], [0.196, 2.062, 7.241], [8.058, 3.18, 5.56], [6.135, 0.979, 1.17], [4.698, 5.822, 0.93], [3.439, 8.721, 2.545], [4.256, 0.857, 8.47], [0.823, 7.982, 2.547], [7.185, 1.622, 9.54], [8.21, 5.875, 4.949], [4.899, 4.804, 3.222], [2.757, 3.216, 3.935], [9.213, 0.141, 9.646]], "Si": [[2.701, 1.627, 4.29], [1.225, 2.849, 10.342], [4.787, 9.842, 7.966], [8.623, 10.007, 3.061], [5.168, 0.018, 5.146], [3.153, 7.34, 8.779], [7.04, 2.24, 0.599]]}}, "structure_relaxed_by_dft": {"cubic_cell_side_angstrom": 10.453, "positions_angstrom": {"Al": [[10.069, 1.751, 1.939], [6.227, 4.964, 1.911], [7.709, 1.444, 5.49], [0.936, 0.591, 6.599], [7.49, 7.527, 1.304], [1.432, 3.226, 6.624], [1.421, 4.429, 3.718], [8.767, 7.005, 8.896], [10.433, 9.457, 9.213], [10.029, 4.61, 8.688], [9.904, 7.291, 3.606], [3.053, 5.191, 0.457]], "Hf": [[0.454, 6.308, 1.247], [7.209, 9.959, 10.171], [0.967, 6.079, 6.4], [7.63, 4.918, 6.824], [1.655, 9.698, 2.079], [5.807, 5.396, 9.56], [8.944, 1.783, 8.375], [9.166, 8.929, 6.159], [4.268, 2.957, 8.256], [6.528, 7.19, 4.768], [5.1, 9.89, 2.061], [4.05, 6.767, 2.715], [2.571, 0.264, 9.703], [4.19, 4.886, 5.085], [8.975, 4.16, 3.974]], "O": [[4.433, 9.655, 6.386], [5.701, 8.745, 0.622], [8.125, 0.789, 3.933], [0.042, 3.079, 3.005], [1.507, 4.27, 0.472], [8.755, 8.66, 4.001], [0.154, 10.071, 5.48], [7.56, 4.23, 2.765], [1.151, 4.519, 7.847], [2.196, 1.584, 5.837], [2.352, 2.268, 9.236], [9.701, 8.344, 8.066], [5.948, 3.923, 8.008], [1.029, 1.552, 0.797], [2.359, 6.757, 10.21], [6.024, 1.175, 5.81], [7.609, 9.444, 1.88], [5.771, 9.426, 4.05], [10.215, 3.031, 9.623], [4.133, 0.845, 4.135], [1.186, 10.307, 8.191], [10.398, 7.4, 5.335], [9.504, 5.863, 7.388], [7.254, 6.231, 8.373], [0.042, 5.544, 3.21], [6.175, 3.605, 0.6], [2.335, 5.669, 4.855], [3.346, 3.676, 6.66], [2.111, 7.197, 7.572], [9.916, 5.962, 9.91], [8.208, 8.183, 10.15], [3.916, 4.251, 9.656], [3.381, 0.154, 1.048], [8.462, 0.535, 6.83], [7.076, 5.948, 0.575], [3.553, 8.982, 8.859], [6.22, 9.569, 8.497], [9.11, 7.027, 1.952], [1.167, 9.327, 0.075], [4.478, 6.966, 4.656], [6.295, 7.043, 2.705], [2.371, 5.651, 2.183], [5.917, 5.485, 5.905], [8.482, 2.076, 1.259], [8.512, 3.723, 8.199], [0.519, 4.144, 5.359], [4.537, 6.655, 8.655], [1.751, 0.77, 3.337], [10.005, 10.442, 2.326], [7.268, 8.322, 6.162], [0.189, 2.067, 7.193], [8.07, 3.176, 5.556], [6.093, 0.97, 1.16], [4.661, 5.8, 0.973], [3.444, 8.664, 2.545], [4.231, 0.842, 8.471], [0.855, 7.929, 2.551], [7.155, 1.629, 9.513], [8.219, 5.877, 4.902], [4.933, 4.786, 3.265], [2.793, 3.229, 3.927], [9.195, 0.159, 9.605]], "Si": [[2.701, 1.639, 4.26], [1.21, 2.837, 10.266], [4.752, 9.796, 7.97], [8.603, 9.987, 3.049], [5.146, 0.011, 5.143], [3.101, 7.318, 8.832], [7.015, 2.233, 0.612]]}}, "run_times": ["melt and quench on the learned potential PET-MAD-S 1.6 (with VASP's single points, to correct its pressure), 6 runs (96 to 99 atoms): 6,956 to 7,451 s each on 4 vCPUs (AMD EPYC).", "r²SCAN+rVV10 relaxation in VASP, 6 runs (96 to 99 atoms): 403 to 1,007 s each on 16 vCPUs (AMD EPYC).", "r²SCAN response to a field in VASP, 4 runs (96 to 99 atoms): 1,244 to 1,739 s each on 16 vCPUs (AMD EPYC).", "r²SCAN+rVV10 force constants in VASP, 4 runs (96 to 99 atoms): 448 to 1,195 s each on 16 vCPUs (AMD EPYC).", "r²SCAN+rVV10 elastic constants in VASP, 6 runs (96 to 99 atoms): 607 to 1,460 s each on 16 vCPUs (AMD EPYC, Intel Xeon).", "HSE06 levels in VASP, 4 runs (96 to 99 atoms): 187 to 217 s each on 16 vCPUs (AMD EPYC).", "r²SCAN optical spectrum in VASP, 4 runs (96 to 99 atoms): 655 to 872 s each on 16 vCPUs (AMD EPYC)."]}